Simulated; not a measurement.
{"material": "amorphous Al₂Hf₂O₇ on GaN", "family": "amorphous insulators on GaN and silicon carbide", "design": {"channel": "GaN", "host": "Hf", "guest": "Al", "share": 0.5, "nitrogen": 0}, "what": "one cell of amorphous Al₂Hf₂O₇", "formula": "Al20Hf20O70", "method": "Quenched from the melt with the learned potential PET-MAD, which also gave the vibrations, and relaxed with its cell in r²SCAN (our DFT code). The gap with vibrations is from one snapshot, so its difference from the gap at rest is noisy. A gap is at Γ. It passes over one filled level for every 20 anions, and up to as many empty ones that are spread over fewer than ten atoms. The optical permittivity is from r²SCAN in VASP.", "check_against_measurements": {"summary": "Barriers for holes were compared with 18 photoemission values from three groups, mostly of simple oxides on GaN. A change of insulator within one group's values was 0.63 eV off, against 1.03 eV for predicting no change, but among the metal oxides alone it was hardly better than predicting no change. Barriers for electrons failed the same check (1.6 eV off, no better than no change), and oxynitrides, the interface's own dipole and the other properties are unchecked.", "properties": {"barrier for holes": {"bar": "missed, with an error in a change of 0.63 eV, where 0.5 was allowed and predicting no change gives 1.03", "least_change_taken_as_resolved": "0.65 eV"}}, "failed": {"barrier for electrons": "an error in a change of 1.63 eV, against a bar of 0.50 and 1.60 for predicting no change"}}, "known_limit": "Against 12 measured cases on GaN and SiC, ten of this method's conduction edges were within about 0.8 eV, as often high as low. MgO's was about 3 eV too low, and that of an oxide of Al and Ti 1.5 eV too high. So a change in the barrier for electrons between insulators was no better than predicting none.", "caveats": ["By our own rule, a cell is partly crystallised if its cations' strongest Bragg peak is over half a perfect crystal's. Glassy ones have 0.15 to 0.4 of it, and some lie between.", "The hybrid's gaps of these glasses can miss those of real films by about 2 eV either way. Silica's is 9.9 eV against a measured 8.9 (Afanas'ev and Stesmans, 2000), and MgO's barriers on GaN are 2.3 eV for holes and 0.1 for electrons, against a measured 1.2 and 2.8 (Supardan and colleagues, 2019)."], "quench_ps": 13.8, "partly_crystallised": false, "density_g_cm3": 6.565, "optical_permittivity_zz": 3.478, "gap_ev": {"r2scan": 4.592, "hse06": 5.704, "dielectric_dependent_pbe0": 6.827, "dielectric_dependent_pbe0_with_vibrations": 6.602}, "cations": {"Al": {"anions_around": 4.9, "median_bond_angstrom": 1.833}, "Hf": {"anions_around": 6.4, "median_bond_angstrom": 2.109}}, "largest_force_left_ev_angstrom": 0.024, "structure_from_learned_potential": {"lattice_angstrom": [[11.041, 0.0, 0.0], [0.0, 11.041, 0.0], [0.0, 0.0, 11.041]], "sites_fractional": [["O", 0.2379, 0.8819, 0.723], ["Hf", 0.2799, 0.9246, 0.1065], ["O", 0.1365, 0.5898, 0.8914], ["O", 0.4862, 0.7944, 0.6649], ["O", 0.4114, 0.504, 0.4204], ["Hf", 0.0182, 0.2135, 0.6881], ["Hf", 0.538, 0.6345, 0.7341], ["Hf", 0.6999, 0.3283, 0.6494], ["Hf", 0.4416, 0.1491, 0.5379], ["O", 0.9648, 0.5021, 0.1998], ["Al", 0.0065, 0.9128, 0.4505], ["O", 0.571, 0.4643, 0.6746], ["O", 0.5481, 0.6755, 0.3447], ["O", 0.6994, 0.888, 0.5392], ["O", 0.6854, 0.7415, 0.8015], ["O", 0.3615, 0.5537, 0.6327], ["Al", 0.3922, 0.2608, 0.2716], ["O", 0.8635, 0.6223, 0.9374], ["O", 0.5038, 0.3688, 0.2504], ["O", 0.3902, 0.8007, 0.0142], ["Al", 0.5401, 0.5177, 0.3008], ["Al", 0.0993, 0.8129, 0.6494], ["Al", 0.4836, 0.9998, 0.2881], ["O", 0.3625, 0.6822, 0.8259], ["O", 0.1376, 0.8328, 0.0437], ["O", 0.1856, 0.1714, 0.7666], ["O", 0.274, 0.0621, 0.5322], ["Al", 0.862, 0.3696, 0.1798], ["O", 0.6904, 0.7786, 0.0464], ["O", 0.7797, 0.4047, 0.0428], ["Hf", 0.7985, 0.767, 0.6534], ["Al", 0.7704, 0.5544, 0.4522], ["O", 0.8971, 0.6258, 0.6965], ["O", 0.9434, 0.1393, 0.8571], ["O", 0.7153, 0.1642, 0.4303], ["Hf", 0.7091, 0.5656, 0.9985], ["O", 0.2949, 0.443, 0.8323], ["Al", 0.5567, 0.1008, 0.8137], ["O", 0.8428, 0.2023, 0.6399], ["O", 0.1417, 0.3117, 0.2722], ["Al", 0.2983, 0.9196, 0.4494], ["O", 0.5445, 0.5828, 0.9161], ["O", 0.7321, 0.2617, 0.2225], ["O", 0.4727, 0.0109, 0.1277], ["Hf", 0.3842, 0.8773, 0.829], ["Al", 0.1772, 0.2857, 0.432], ["Al", 0.0371, 0.4356, 0.3329], ["Al", 0.4149, 0.1246, 0.038], ["O", 0.3547, 0.7646, 0.4608], ["O", 0.8101, 0.9448, 0.7398], ["O", 0.95, 0.2467, 0.1072], ["Hf", 0.9912, 0.5116, 0.6076], ["O", 0.9026, 0.919, 0.9581], ["Al", 0.6237, 0.2897, 0.3457], ["Hf", 0.7175, 0.8954, 0.9126], ["O", 0.6747, 0.6577, 0.5599], ["O", 0.3297, 0.2591, 0.4191], ["O", 0.0139, 0.8615, 0.3012], ["O", 0.6118, 0.1401, 0.6635], ["O", 0.148, 0.6452, 0.6346], ["O", 0.7392, 0.3263, 0.8231], ["O", 0.3798, 0.2987, 0.6485], ["O", 0.1401, 0.4412, 0.47], ["Hf", 0.9864, 0.9333, 0.1297], ["Al", 0.9576, 0.976, 0.8105], ["O", 0.3212, 0.9432, 0.2886], ["O", 0.3177, 0.019, 0.953], ["O", 0.9515, 0.8107, 0.5594], ["O", 0.152, 0.8728, 0.5001], ["O", 0.4726, 0.2064, 0.9122], ["Hf", 0.9788, 0.6762, 0.2806], ["O", 0.0782, 0.2105, 0.5226], ["Al", 0.4055, 0.6437, 0.9834], ["Hf", 0.7644, 0.0543, 0.5688], ["O", 0.5041, 0.154, 0.3308], ["O", 0.0186, 0.817, 0.7939], ["Hf", 0.8163, 0.2284, 0.9517], ["O", 0.3238, 0.2054, 0.1407], ["O", 0.6766, 0.4575, 0.3688], ["O", 0.5507, 0.9446, 0.8544], ["O", 0.6007, 0.8932, 0.3077], ["Hf", 0.3231, 0.2671, 0.8146], ["O", 0.4652, 0.9717, 0.4696], ["O", 0.1239, 0.06, 0.1317], ["Al", 0.1271, 0.2301, 0.1242], ["O", 0.1749, 0.3187, 0.9964], ["Hf", 0.2664, 0.6072, 0.4642], ["O", 0.6969, 0.0933, 0.9229], ["O", 0.7971, 0.6905, 0.3367], ["O", 0.62, 0.5813, 0.1583], ["O", 0.5547, 0.3095, 0.5049], ["O", 0.0411, 0.3871, 0.7211], ["Hf", 0.0136, 0.7142, 0.944], ["Al", 0.2153, 0.469, 0.9744], ["Hf", 0.8544, 0.155, 0.3092], ["Al", 0.2212, 0.0383, 0.6807], ["O", 0.8135, 0.4421, 0.5721], ["Al", 0.2514, 0.5816, 0.7549], ["O", 0.3181, 0.5455, 0.0639], ["O", 0.0522, 0.0142, 0.6819], ["O", 0.9194, 0.3237, 0.3363], ["O", 0.9411, 0.7458, 0.1188], ["O", 0.1488, 0.6293, 0.3268], ["Hf", 0.5442, 0.8003, 0.4838], ["Al", 0.4497, 0.4262, 0.5656], ["O", 0.9073, 0.0356, 0.4493], ["O", 0.8461, 0.0213, 0.1899], ["Hf", 0.6692, 0.7505, 0.2265], ["O", 0.3982, 0.0703, 0.7283], ["O", 0.9407, 0.5528, 0.4284]]}, "structure_after_r2scan": {"lattice_angstrom": [[11.055, -0.113, 0.084], [-0.113, 11.076, -0.324], [0.084, -0.324, 10.814]], "sites_fractional": [["O", 0.2418, 0.8788, 0.7239], ["Hf", 0.2642, 0.9226, 0.1067], ["O", 0.1201, 0.5875, 0.9043], ["O", 0.4844, 0.7924, 0.6632], ["O", 0.4111, 0.4978, 0.4064], ["Hf", 0.0153, 0.1938, 0.668], ["Hf", 0.5438, 0.6399, 0.7301], ["Hf", 0.6919, 0.3317, 0.6384], ["Hf", 0.435, 0.1493, 0.534], ["O", 0.9654, 0.511, 0.1898], ["Al", 0.0144, 0.9184, 0.4745], ["O", 0.5686, 0.47, 0.6635], ["O", 0.5545, 0.6689, 0.3315], ["O", 0.6987, 0.8873, 0.5479], ["O", 0.6842, 0.7565, 0.8028], ["O", 0.3556, 0.5506, 0.6218], ["Al", 0.3979, 0.2499, 0.2722], ["O", 0.8404, 0.6086, 0.9501], ["O", 0.513, 0.3531, 0.2393], ["O", 0.3801, 0.8034, 0.0135], ["Al", 0.5444, 0.5109, 0.2864], ["Al", 0.1036, 0.8064, 0.654], ["Al", 0.494, 0.9905, 0.2775], ["O", 0.3613, 0.6804, 0.8232], ["O", 0.1176, 0.818, 0.0665], ["O", 0.182, 0.1786, 0.7427], ["O", 0.2687, 0.0561, 0.5249], ["Al", 0.8768, 0.3551, 0.1777], ["O", 0.6658, 0.8241, 0.0556], ["O", 0.7801, 0.3715, 0.0488], ["Hf", 0.8026, 0.7651, 0.6556], ["Al", 0.7727, 0.5554, 0.4485], ["O", 0.8972, 0.6256, 0.7089], ["O", 0.97, 0.1308, 0.852], ["O", 0.7361, 0.1927, 0.48], ["Hf", 0.7017, 0.5074, 0.9709], ["O", 0.2831, 0.4483, 0.8238], ["Al", 0.5458, 0.1115, 0.8145], ["O", 0.8307, 0.2079, 0.7002], ["O", 0.1549, 0.3286, 0.2549], ["Al", 0.3026, 0.9097, 0.4446], ["O", 0.5427, 0.5875, 0.9097], ["O", 0.7577, 0.2539, 0.2509], ["O", 0.4831, 0.0181, 0.1199], ["Hf", 0.3858, 0.872, 0.8276], ["Al", 0.1701, 0.2912, 0.414], ["Al", 0.0594, 0.46, 0.3168], ["Al", 0.4105, 0.1189, 0.0356], ["O", 0.3615, 0.7575, 0.4499], ["O", 0.8205, 0.9468, 0.7429], ["O", 0.9703, 0.2556, 0.079], ["Hf", 0.9877, 0.5076, 0.6075], ["O", 0.8952, 0.9291, 0.9693], ["Al", 0.63, 0.2932, 0.3419], ["Hf", 0.7093, 0.9135, 0.9174], ["O", 0.6774, 0.6559, 0.5614], ["O", 0.3217, 0.2547, 0.4167], ["O", 0.014, 0.8682, 0.3153], ["O", 0.5992, 0.149, 0.6656], ["O", 0.1467, 0.6421, 0.6393], ["O", 0.7193, 0.3699, 0.827], ["O", 0.383, 0.3015, 0.6503], ["O", 0.141, 0.4422, 0.473], ["Hf", 0.9743, 0.9418, 0.1457], ["Al", 0.9669, 0.9715, 0.8186], ["O", 0.3285, 0.9351, 0.2823], ["O", 0.3089, 0.0132, 0.952], ["O", 0.9572, 0.8021, 0.5641], ["O", 0.1595, 0.854, 0.4986], ["O", 0.4629, 0.2126, 0.9181], ["Hf", 0.9717, 0.6836, 0.2862], ["O", 0.0552, 0.2044, 0.4805], ["Al", 0.4059, 0.6467, 0.9816], ["Hf", 0.7533, 0.0513, 0.5991], ["O", 0.5087, 0.1462, 0.3363], ["O", 0.0233, 0.8161, 0.8074], ["Hf", 0.8308, 0.2392, 0.913], ["O", 0.3164, 0.1928, 0.1448], ["O", 0.6749, 0.4588, 0.364], ["O", 0.5455, 0.9594, 0.8519], ["O", 0.6054, 0.882, 0.3028], ["Hf", 0.3142, 0.2713, 0.8193], ["O", 0.467, 0.9668, 0.4718], ["O", 0.1205, 0.058, 0.1288], ["Al", 0.1345, 0.2293, 0.1119], ["O", 0.1975, 0.3142, 0.9838], ["Hf", 0.2699, 0.6029, 0.4579], ["O", 0.6999, 0.1151, 0.9083], ["O", 0.7956, 0.6876, 0.3439], ["O", 0.6268, 0.5668, 0.1397], ["O", 0.5503, 0.3106, 0.4963], ["O", 0.0262, 0.3694, 0.706], ["Hf", 0.9925, 0.7084, 0.952], ["Al", 0.2101, 0.4739, 0.9738], ["Hf", 0.8816, 0.1791, 0.3669], ["Al", 0.2297, 0.0328, 0.6811], ["O", 0.813, 0.438, 0.5644], ["Al", 0.2505, 0.5813, 0.7493], ["O", 0.3187, 0.5499, 0.0627], ["O", 0.062, 0.9967, 0.6728], ["O", 0.9437, 0.3443, 0.3318], ["O", 0.8994, 0.757, 0.1339], ["O", 0.1438, 0.6106, 0.3209], ["Hf", 0.5487, 0.7982, 0.4735], ["Al", 0.4441, 0.4244, 0.5578], ["O", 0.9066, 0.0369, 0.4979], ["O", 0.8707, 0.0467, 0.241], ["Hf", 0.6833, 0.7376, 0.2087], ["O", 0.3899, 0.0764, 0.7274], ["O", 0.9423, 0.5656, 0.4353]]}, "run_times": ["r²SCAN and HSE06 on the channel's crystal in our DFT code (4 atoms): 11 s on 16 vCPUs (Intel Xeon).", "melt, quench and vibrations of the glass with PET-MAD, 6 runs (110 atoms): 1,183 to 3,055 s each on 4 vCPUs (AMD EPYC, Intel Xeon).", "r²SCAN relaxation of the glass in our DFT code, 6 runs (110 atoms): 103 to 421 s each on 16 vCPUs (AMD EPYC, Intel Xeon).", "levels of the glass in our DFT code, once with HSE06 and twice with dielectric-dependent PBE0, 6 runs (110 atoms): 289 to 497 s each on 16 vCPUs (AMD EPYC).", "melt and quench of the insulator on the channel with PET-MAD, 10 runs (287 atoms): 749 to 2,307 s each on 16 vCPUs (AMD EPYC, Intel Xeon).", "r²SCAN relaxation of the stack in our DFT code, 10 runs (377 atoms): 410 to 819 s each on 16 vCPUs (AMD EPYC, Intel Xeon)."]}